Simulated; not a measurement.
{"formula": "LaBi2O4I", "space_group": "P4/mmm", "property": "shifts of the vibrations at Γ with pressure", "method": {"name": "harmonic modes at Γ, from force constants by perturbation theory in r²SCAN, in cells with 2% less and more volume, with the shape and atoms relaxed", "program": "The DFT code, with our own scripts for the modes and their slopes", "known_error": "In our tests on 14 insulators without moments, half of 62 measured slopes, all under 10 cm⁻¹ per GPa, were met within 0.4, and nine in ten within 1.1."}, "notes": ["A Grüneisen parameter is −d ln ν/d ln V, and a slope is that times the frequency over the bulk modulus, both at zero pressure and 0 K.", "Under 50 cm⁻¹ neither a Grüneisen parameter nor a slope counts as a value, since a small error in the forces can change them much.", "In our tests, two codes' Grüneisen parameters differed by up to 0.15 for lines above 170 cm⁻¹, and mostly by up to 0.4 for those from 90 to 150, and none under 90 was compared. For a line near 90 cm⁻¹ that pressure softens fast, they were −5.9 and −4.4.", "Polar modes are taken at their transverse frequencies.", "The vibrations are calculated without spin–orbit coupling, which can shift them with such heavy atoms.", "The remaining notes are on the crystal's structure and ground state.", "The gap in r²SCAN is typically 20 to 30% too narrow, by our tests.", "With spin–orbit coupling a gap in r²SCAN is usually too narrow, so it needn't be nearer the real one than the gap without."], "structure": {"cell": {"a": 4.008, "c": 9.791}, "sites": [["La", "1a", 0, 0, 0], ["Bi", "2h", 0.5, 0.5, 0.2607], ["O", "4i", 0, 0.5, 0.1539], ["I", "1b", 0, 0, 0.5]], "relaxed_in": "r²SCAN", "starting_structure": "a measured one from the Crystallography Open Database"}, "values": {"highest_mode_slope_cm-1_per_GPa": 4.7, "highest_mode_gruneisen_parameter": 0.57, "least_gruneisen_parameter_of_modes_from_50_cm-1": 0.37, "modes": [{"frequency_cm-1": 48, "symmetry": "Eu", "allowed_in": "infrared", "gruneisen_parameter": null, "slope_cm-1_per_GPa": null, "kinetic_energy_and_motion": "I 81%, Bi 18%"}, {"frequency_cm-1": 53, "symmetry": "Eg", "allowed_in": "Raman", "gruneisen_parameter": 1.8, "slope_cm-1_per_GPa": 1.6, "kinetic_energy_and_motion": "Bi 97%"}, {"frequency_cm-1": 67, "symmetry": "A2u", "allowed_in": "infrared", "gruneisen_parameter": 5.0, "slope_cm-1_per_GPa": 5.6, "kinetic_energy_and_motion": "I 82%"}, {"frequency_cm-1": 103, "symmetry": "Eu", "allowed_in": "infrared", "gruneisen_parameter": 1.0, "slope_cm-1_per_GPa": 1.7, "kinetic_energy_and_motion": "La 68%, Bi 25%"}, {"frequency_cm-1": 112, "symmetry": "A1g", "allowed_in": "Raman", "gruneisen_parameter": 0.8, "slope_cm-1_per_GPa": 1.4, "kinetic_energy_and_motion": "Bi 96%"}, {"frequency_cm-1": 196, "symmetry": "A2u", "allowed_in": "infrared", "gruneisen_parameter": 0.6, "slope_cm-1_per_GPa": 1.9, "kinetic_energy_and_motion": "La 68%, Bi 31%"}, {"frequency_cm-1": 239, "symmetry": "Eg", "allowed_in": "Raman", "gruneisen_parameter": 1.95, "slope_cm-1_per_GPa": 7.7, "kinetic_energy_and_motion": "O 97%; stretches Bi–O"}, {"frequency_cm-1": 245, "symmetry": "Eu", "allowed_in": "infrared", "gruneisen_parameter": 1.62, "slope_cm-1_per_GPa": 6.6, "kinetic_energy_and_motion": "O 86%; stretches Bi–O"}, {"frequency_cm-1": 296, "symmetry": "B2u", "allowed_in": "neither Raman nor infrared", "gruneisen_parameter": 0.9, "slope_cm-1_per_GPa": 4.4, "kinetic_energy_and_motion": "O 100%"}, {"frequency_cm-1": 371, "symmetry": "B1g", "allowed_in": "Raman", "gruneisen_parameter": 0.66, "slope_cm-1_per_GPa": 4.0, "kinetic_energy_and_motion": "O 100%"}, {"frequency_cm-1": 388, "symmetry": "A2u", "allowed_in": "infrared", "gruneisen_parameter": 0.37, "slope_cm-1_per_GPa": 2.4, "kinetic_energy_and_motion": "O 90%"}, {"frequency_cm-1": 404, "symmetry": "Eu", "allowed_in": "infrared", "gruneisen_parameter": 0.87, "slope_cm-1_per_GPa": 5.8, "kinetic_energy_and_motion": "O 100%; stretches Bi–O"}, {"frequency_cm-1": 414, "symmetry": "Eg", "allowed_in": "Raman", "gruneisen_parameter": 0.82, "slope_cm-1_per_GPa": 5.6, "kinetic_energy_and_motion": "O 100%; stretches Bi–O"}, {"frequency_cm-1": 502, "symmetry": "A1g", "allowed_in": "Raman", "gruneisen_parameter": 0.57, "slope_cm-1_per_GPa": 4.7, "kinetic_energy_and_motion": "O 96%"}], "bulk_modulus_GPa": 60, "percent_change_of_axes_for_1_percent_of_volume": {"a": 0.18, "c": 0.64}}, "ground_state": {"method": "r²SCAN", "program": "dft", "energy_above_hull_meV_per_atom": 0, "magnetic_order": "none"}, "notes_on_the_results": {"notes": ["A separate calculation of its harmonic spectrum, by frozen waves, found no imaginary mode at its own wavevectors."]}, "run_times": {"this_property": ["r²SCAN relaxation in a fixed cell, 5 runs (8 atoms, 256 k-points): from 10 s (1 step) to 25 s (4 steps) on 4 vCPUs (AMD EPYC), summing to 83 s.", "r²SCAN DFPT Γ-point phonons with their ground state, 3 runs (8 atoms, 100 k-points): 15 to 34 s each on 16 vCPUs (Intel Xeon), summing to 77 s.", "Together these used 26 vCPU-minutes."]}}